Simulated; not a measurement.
{"formula": "Zn8Se7S", "space_group": "F-43m", "property": "point defect", "of": {"defect": "S on Zn's site", "site": ["Zn", "16e", 0.6216, 0.6216, 0.6216]}, "method": {"name": "HSE06 supercell at one k-point, with the atoms relaxed from where r²SCAN left them after a search in PBEsol, and corrected for its size, with r²SCAN's changes of energy in a larger supercell of 128 atoms", "program": "VASP 6.6.1, with our DFT code for the band gap and the permittivities, and pydefect 0.10.1 for the correction", "known_error": "This sort of defect wasn't checked systematically, but donors' levels deeper than 0.1 eV were 0.3 eV from measured ones on average, and anion vacancies' 0.5 eV; those tests had no larger supercell and no relaxation in the hybrid."}, "notes": ["Only the nearest neighbours are listed, so longer bonds may be left out. An element's sites are numbered in the order in which the structure lists them.", "The remaining notes are on the crystal's structure and ground state.", "The gap in r²SCAN is typically 20 to 30% too narrow, by our tests."], "caution": "Some of these results are doubtful; see the notes after them.", "structure": {"cell": {"a": 11.264}, "sites": [["Zn", "16e", 0.1252, 0.1252, 0.1252], ["Zn", "16e", 0.6216, 0.6216, 0.6216], ["Se", "4a", 0, 0, 0], ["Se", "24g", 0.5006, 0.25, 0.25], ["S", "4b", 0.5, 0.5, 0.5]], "relaxed_in": "r²SCAN", "starting_structure": "an ordered model of a disordered alloy, made by putting other elements into a structure from the Materials Project or the Crystallography Open Database and relaxing it with the learned potential PET-OMat"}, "values": {"host_band_gap_eV": 2.46, "stable_charges": [1, 0, -2], "further_charges_may_be_stable": true, "transition_levels": [{"charges": "+1/0", "above_valence_band_eV": 0.33, "below_conduction_band_eV": 2.13}, {"charges": "0/-2", "above_valence_band_eV": 1.59, "below_conduction_band_eV": 0.87}]}, "ground_state": {"method": "r²SCAN", "program": "our DFT code", "energy_above_hull_meV_per_atom": 5, "magnetic_order": "none"}, "notes_on_the_results": {"notes": ["Charges from +4 to −2 were calculated, in a supercell of 64 atoms whose images lie 11.3 Å apart. There, at one mean-value k-point, away from Γ, VASP relaxed 50 defect structures with PBEsol, and then, with r²SCAN, the best at each charge that the defect held. A relaxation stops, often at its first step in the second functional, once it is predicted to gain under 4 meV more in the first or 8 meV in the second, and that gain is counted. One that runs out of steps may have up to 50 meV left. The size correction (after Kumagai and Oba) uses a static permittivity of 9.4. Each of two sites of Zn had its own search through the charges. The numbers here are for the site Zn2, on which the defect costs least in r²SCAN, to within 0.05 eV, at a charge of 0.", "VASP then relaxed the perfect cell and five of the defect's structures in HSE06, on the same lattice. The perfect cell's atoms moved by up to 0.01 Å, which gained 0.00 eV, and the defect's structures were given the same moves beforehand. The valence-band top is the perfect cell's highest level, moved by r²SCAN's step from its k-point to the true top. The gap of 2.46 eV is HSE06's by our DFT code on r²SCAN's structure, less the 0.01 eV by which relaxing narrowed it at the cell's k-point.", "With r²SCAN, VASP also relaxed the states that are stable or nearly so in a larger supercell, of 128 atoms whose images lie 15.9 Å apart, and corrected them likewise. That changed their energies by +0.18 eV at +2, +0.05 eV at +1, −0.02 eV at 0, +0.02 eV at −1 and +0.10 eV at −2. HSE06 wasn't run in that cell, and its energies at those charges are given the same changes.", "As the Fermi level rises through the gap, the defect's charge seems to go from +1 to 0, then −2. (+1/0) lies 0.33 eV above the valence-band top and 2.13 eV below the conduction-band bottom. (0/−2) lies 1.59 eV above the valence-band top and 0.87 eV below the conduction-band bottom. It takes more than one electron at once, but there the charge −1 lies 0.03 eV higher, so near that a negative U isn't shown.", "Counting from the valence-band top, the study from r²SCAN's energies, in HSE06's gap of 2.47 eV on r²SCAN's structure, has (+1/0) at 0.33 eV; (0/−1) at 1.58 eV; (−1/−2) at 1.60 eV.", "At a charge of +1, with one unpaired electron and 79% of the atoms' spin on three Se and one S, it has 3 Se at 2.27 to 2.43 Å, where Zn had 1 S at 2.37 Å and 3 Se at 2.46 Å (of which 1 S is now 3.14 Å away), and lies 0.6 Å off the site. At a charge of 0, it has 3 Se at 2.35 to 2.47 Å, where Zn had 1 S at 2.37 Å and 3 Se at 2.46 Å (of which 1 S is now 3.33 Å away), and lies 0.9 Å off the site. At a charge of −2, it has 1 S at 2.12 Å and 2 Zn at 2.39 Å, where Zn had 1 S at 2.37 Å and 3 Se at 2.46 Å (of which 3 Se are now 3.03 to 3.61 Å away), and lies 1.8 Å off the site, and one S atom has moved 1.3 Å away from the defect's site.", "The defect's own relaxation in HSE06 gained 0.17 eV at +2, 0.07 eV at +1, 0.02 eV at 0, 0.04 eV at −1 and 0.04 eV at −2.", "The following capture's numbers are only for information, and aren't settled, since one of its two states isn't counted as stable. At a charge of −2 the defect can capture a hole from the valence-band top, which frees 1.56 eV. The atoms then move, by 8.2 amu^½ Å in mass-weighted distance, and give 0.70 eV to phonons, so the emission peaks at 0.86 eV. Of that relaxation, 0.09 eV is the correction for the cell's size, mostly for the ions' polarisation beyond it. The motion and its forces are only those within the cell. By the forces that set off that motion, the phonons' mean energy is 18 meV, and so the Huang–Rhys factor is 38. That makes the band 0.27 eV wide at half its height in the cold, and 0.46 eV at 300 K. The two states' parabolas cross 0.27 eV up, which is the classical barrier to capture without light. Any error in HSE06's gap passes into these energies. This capture is at the level (−1/−2), 1.56 eV above the valence-band top and 0.90 eV below the conduction-band bottom. That isn't among the levels above, since the state at a charge of −1 misses being stable by 0.03 eV where it comes nearest. In that state, with one unpaired electron and 52% of the atoms' spin on one S, it has 1 S at 2.08 Å and 1 Zn at 2.50 Å, where Zn had 1 S at 2.37 Å and 3 Se at 2.46 Å (of which 3 Se are now 2.87 to 3.42 Å away), and lies 1.3 Å off the site, and one S atom has moved 0.8 Å away from the defect's site.", "The levels on the other site are only for information, and are from r²SCAN's energies in the first supercell, counted from HSE06's valence-band top. On Zn1 it costs 0.10 eV more in mid-gap, and has (+2/+1) at 0.14 eV; (+1/0) at 0.57 eV; (0/−2) at 1.63 eV.", "The study in r²SCAN has these doubts, which the hybrid hasn't tested. A separate search, for the crystal's doping limits, found this defect lower in the first supercell, with a formation energy at the valence-band top of 1.71 eV at a charge of +2, though perhaps on another site. So a stable charge or a level may be missing or wrong here.", "HSE06 often makes so wide a gap too narrow, by a few tenths of an eV or, in the widest, by over 2 eV, so levels may lie further from one edge or both than is given, and one just inside the true gap may be missed."]}, "run_times": {"this_property": ["Our DFT code, r²SCAN single point (16 atoms, 3×3×3 k-mesh): 11 s on 4 vCPUs (AMD EPYC).", "Our DFT code, HSE06 single point with band energies (16 atoms, 3×3×3 k-mesh, bands at 1 k-point): 40 s on 16 vCPUs (AMD EPYC).", "Our DFT code, r²SCAN single point with band energies (16 atoms, 4×4×4 k-mesh, bands at 4 k-points): 17 s on 4 vCPUs (AMD EPYC).", "Our DFT code, r²SCAN DFPT Γ-point phonons, permittivity and Born charges with their ground state (16 atoms, 4×4×4 k-mesh, further k-points of its own for the field's response): 63 s on 16 vCPUs (AMD EPYC).", "pydefect, finite-size charge corrections, 56 runs: 1 to 3 s each on 4 vCPUs, summing to 1.9 min.", "Its runs, timed or not, include those on the perfect crystal, and the semilocal search for the defect's structures."]}}